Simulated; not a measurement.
{"formula": "K2TiSi6O15", "space_group": "P-1", "property": "band gap under pressure", "method": {"name": "r²SCAN, from cells of slightly less and more volume with the shape and atoms relaxed, at 0 K", "program": "dft", "known_error": "In our tests of r²SCAN on nine mostly stiff crystals without moments, the gap's dE/d ln V was on average 1.0 eV from the measured one and its dE/dP 7 meV per GPa, though a soft crystal's error per GPa can be many times that."}, "notes": ["The remaining notes are on the crystal's structure and ground state.", "In a wide-gap oxide of Ti, V, Nb, Ta, Mo or W, the gap in r²SCAN is typically 0 to 15% below the measured edge of absorption, by our tests."], "values": {"gap_slope_with_pressure_meV_per_GPa": 49.8, "gap_slope_with_log_volume_eV": -3.33, "least_direct_gap_slope_with_log_volume_eV": -3.17, "hydrostatic_bulk_modulus_GPa": 66.9}, "structure": {"cell": {"a": 6.917, "b": 7.28, "c": 7.494, "alpha": 99.28, "beta": 105.72, "gamma": 112.92}, "sites": [["K", "2i", 0.288, 0.7152, 0.8166], ["Ti", "1a", 0, 0, 0], ["Si", "2i", 0.1482, 0.8334, 0.3711], ["Si", "2i", 0.3049, 0.1899, 0.7444], ["Si", "2i", 0.3128, 0.495, 0.3124], ["O", "1h", 0.5, 0.5, 0.5], ["O", "2i", 0.116, 0.2613, 0.6453], ["O", "2i", 0.1152, 0.2685, 0.1906], ["O", "2i", 0.1724, 0.9116, 0.1888], ["O", "2i", 0.2053, 0.6394, 0.3917], ["O", "2i", 0.2644, 0.105, 0.9211], ["O", "2i", 0.3036, 0.0124, 0.5803], ["O", "2i", 0.448, 0.6067, 0.1798]], "relaxed_in": "r²SCAN", "starting_structure": "a measured one from the Crystallography Open Database"}, "ground_state": {"method": "r²SCAN", "program": "dft", "energy_above_hull_meV_per_atom": 0, "band_gap_eV": 3.89, "magnetic_order": "none"}, "notes_on_the_results": {"notes": ["With 2% less and more volume (steps of 0.02 in ln V), and the shape and atoms relaxed, the pressure changes by +1.40 and −1.28 GPa, which is a bulk modulus of 66.9 GPa. Each 1% of volume changes a by 0.45%, b by 0.09% and c by 0.37%, and the angles too.", "The r²SCAN gap changes by +67 meV when squeezed and by −66 meV when stretched, so dE/d ln V is −3.33 eV and dE/dP is 49.8 meV per GPa.", "The least direct gap changes by +64 meV when squeezed and by −63 meV when stretched, so its dE/d ln V is −3.17 eV and its dE/dP is 47.3 meV per GPa."]}, "run_times": {"this_property": ["r²SCAN relaxation in a fixed cell, 9 runs (24 atoms, 150 k-points): from 33 s (3 steps) to 49 s (6 steps) on 16 vCPUs (AMD EPYC), summing to 6.3 min.", "r²SCAN single point with band energies, 3 runs (24 atoms, 36 k-points, bands at 85 k-points): 11 to 18 s each on 16 vCPUs (AMD EPYC), summing to 44 s.", "Together these used 1.9 vCPU-hours."]}}